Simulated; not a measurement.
{"formula": "Cu2Zn0.75Fe0.25GeSe4", "space_group": "I-42m", "property": "random alloy", "of": {"alloy": "Cu2Zn1-xFexGeSe4", "x": 0.25}, "method": {"name": "r²SCAN on a special quasirandom cell of 128 atoms, at 0 K and without the entropy of mixing; the gap is HSE06's without spin–orbit coupling, from that cell's highest filled level to its lowest empty one", "program": "The DFT code, and icet 4.0 for the arrangement", "known_error": "We have no test on such alloys, and in our tests on seven alloys with a gap and no moments, whose interaction parameters were between 0 and 0.25 eV, those lay 0.03 eV from measured or fitted values on average, usually above."}, "notes": ["In our tests two codes' mixing energies differed by up to 1.3 meV per atom, which here would be 0.06 eV in the interaction parameter.", "Without a U, r²SCAN's gap in a compound with moments on an open d shell can be several times too narrow, or missing.", "r²SCAN can choose the wrong magnetic order for an end member, or give one to a crystal that really has none.", "The cell holds only 4 Fe atoms, so it is a rough stand-in for a random alloy.", "The distances are means over each shared site's 4 nearest atoms."], "structure": {"cell": {"a": 5.584, "c": 11.148}, "sites": [["Cu", "4d", 0, 0.5, 0.25], [{"Zn": 0.75, "Fe": 0.25}, "2a", 0, 0, 0], ["Ge", "2b", 0, 0, 0.5], ["Se", "8i", 0.246, 0.246, 0.3712]], "relaxed_in": "r²SCAN", "starting_structure": "one between the relaxed Cu2ZnGeSe4 and Cu2FeGeSe4, both begun in the structure of Cu2ZnGeSe4, which is a calculated one from the Materials Project"}, "values": {"band_gap_eV": null, "mixing_energy_meV_per_atom": -0.2, "interaction_parameter_eV_per_shared_site": -0.01, "formation_energy_eV_per_atom": -0.407, "net_spin_moment_μB_per_atom": null, "mean_sizes_of_spin_moments_in_atomic_spheres_μB": {"Fe": 3.27}, "density_g_per_cm3": 5.53, "volume_Å3_per_atom": 21.73, "volume_above_vegards_law_percent": 0.0, "mean_nearest_neighbour_distances_Å": {"Zn–Se": 2.47, "Fe–Se": 2.44}}, "ground_state": {"method": "r²SCAN", "program": "dft", "energy_above_hull_meV_per_atom": 9}, "notes_on_the_results": {"notes": ["Its gap in HSE06 has no value. The magnetic cell is over our size limit for HSE06, of about 1370 valence electrons.", "Among measured and predicted phases the hull is of Cu5Ge2Se7 (C2), ZnSe (F-43m), CuFe2Se3 (C2/m), GeSe2 (P2_1/c) and Ge, and lies 9 meV per atom below the end members in this structure, from which the mixing energy is taken.", "The cell's spins were started in the antiferromagnetic order that was found for Cu2FeGeSe4. No other start was tried, so a lower state may exist, and a real alloy's spins may be disordered. The mixing energy is taken from each end member's own lowest state, which for Cu2ZnGeSe4 has no moments.", "The cell's net moment of 0.06 μB per atom doesn't count as a value, since it depends on how this one arrangement shares the atoms between the two directions of spin.", "The structure is the supercell's average, in Cu2ZnGeSe4's symmetry, and the atoms lie up to 0.03 Å from its sites. A learned potential took the relaxation's first steps, and DFT finished it.", "The formation energy is relative to fcc Cu, ferromagnetic bcc Fe, hcp Zn, diamond Ge and trigonal Se."]}, "run_times": {"this_property": ["r²SCAN single point, 5 runs (8 atoms): from 7 s (200 k-points, light settings) to 16 s (200 k-points, spin-polarised, light settings) on 4 vCPUs, summing to 62 s.", "r²SCAN relaxation (8 atoms, 245 k-points, 4 steps): 13 s on 4 vCPUs (AMD EPYC).", "r²SCAN single point with band energies, 3 runs (8 atoms, 245 k-points): from 11 s (bands at 3 k-points) to 26 s (bands at 114 k-points) on 4 vCPUs (AMD EPYC), summing to 50 s.", "The learned potential PET-OMat, first guess at the structure, which DFT may not use (8 atoms): 8 s on 4 vCPUs (AMD EPYC).", "r²SCAN single point, 6 runs: from 12 s (8 atoms, 200 k-points, light settings) to 48 s (8 atoms, 600 k-points, spin-polarised) on 4 vCPUs (AMD EPYC), summing to 2.6 min.", "r²SCAN single point, 4 runs (16 atoms, spin-polarised): from 21 s (128 k-points, light settings) to 51 s (300 k-points) on 16 vCPUs (AMD EPYC), summing to 2.5 min.", "r²SCAN single point (128 atoms, 48 k-points, spin-polarised): 23 min on 32 vCPUs (Intel Xeon).", "r²SCAN relaxation (8 atoms, 245 k-points, spin-polarised, 5 steps): 13 s on 16 vCPUs (AMD EPYC).", "r²SCAN relaxation (128 atoms, 3×3×3 k-mesh, spin-polarised, 4 steps): 11 min on 32 vCPUs (AMD EPYC).", "r²SCAN single point with band energies, 2 runs (16 atoms, 300 k-points, spin-polarised): 80 s (bands at 58 k-points) and 1.7 min (bands at 142 k-points) on 16 vCPUs (AMD EPYC).", "r²SCAN single point with band energies, 2 runs (128 atoms, 48 k-points, spin-polarised): 31 min (bands at 8 k-points) and 46 min (bands at 48 k-points) on 32 vCPUs (Intel Xeon).", "The learned potential PET-OMat, relaxations of the shaken end members, with the choice of their supercell (128 atoms): 38 s on 4 vCPUs (Intel Xeon).", "icet and the learned potential PET-OMat, search for a special quasirandom structure, and its relaxation to start DFT from (128 atoms): 26 s on 4 vCPUs (AMD EPYC).", "Together these used 61 vCPU-hours.", "Its runs, timed or not, include those on its pure end members."]}}